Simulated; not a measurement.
{"formula": "CrMnB2", "space_group": "Amm2", "property": "electric field gradients and quadrupole couplings", "method": {"name": "r²SCAN", "program": "dft", "known_error": "In our tests on 74 crystals, none a known magnet or with a U, 83 quadrupole couplings lay typically 10% from the measured ones, but small ones can be far off, and in four salts with nearly degenerate d orbitals Fe's Mössbauer splittings were mostly 1.6 to 3 times too large."}, "notes": ["The gradients are for atoms at rest. Vzz is the tensor's principal value of largest size. A coupling is the size of eQVzz/h, for the isotope's tabulated quadrupole moment Q (Stone, IAEA, INDC(NDS)-0833, 2021). A site's number counts its element's sites in the structure's order.", "The gradients are those of the magnetic state, whose order, uneven filling of the orbitals or slight distortion can give a site a gradient or an asymmetry that the structure's symmetry forbids. Where it makes a site's atoms differ, the largest is given. An NQR line leaves out the hyperfine field of that order, which would split it.", "The remaining notes are on the crystal's structure and ground state.", "r²SCAN puts the magnetic metals Cr, Fe and Co too low in energy beside many of their compounds, so one that has been made can seem unstable, most of all where that element is among its competing phases.", "r²SCAN can give a metal moments that are too large, or that the real one lacks, and can choose the wrong order."], "caution": "Some of these results are doubtful; see the notes after them.", "structure": {"cell": {"a": 2.908, "b": 2.979, "c": 7.732}, "sites": [["Cr", "2a", 0, 0, 0], ["Mn", "2b", 0.5, 0, 0.2867], ["B", "2a", 0, 0, 0.7091], ["B", "2b", 0.5, 0, 0.5757]], "relaxed_in": "r²SCAN", "starting_structure": "a calculated one from the Materials Project"}, "values": {"sites": {"Cr": {"Vzz_1e21_V_per_m2": -2.11, "asymmetry": 0.69, "isotope": "53Cr", "quadrupole_coupling_size_MHz": 7.66, "highest_NQR_line_MHz": 4.12}, "Mn": {"Vzz_1e21_V_per_m2": 1.26, "asymmetry": 0.96, "isotope": "55Mn", "quadrupole_coupling_size_MHz": 10.1, "highest_NQR_line_MHz": 2.68}, "B1": {"Vzz_1e21_V_per_m2": -0.16, "asymmetry": 0.92, "Vzz_axis": "along c", "isotope": "11B", "quadrupole_coupling_size_MHz": 0.16, "highest_NQR_line_MHz": 0.091}, "B2": {"Vzz_1e21_V_per_m2": 0.15, "asymmetry": 0.11, "Vzz_axis": "along c", "isotope": "11B", "quadrupole_coupling_size_MHz": 0.147, "highest_NQR_line_MHz": 0.074}}}, "ground_state": {"method": "r²SCAN", "program": "dft", "energy_above_hull_meV_per_atom": 11, "magnetic_order": "antiferromagnetic"}, "notes_on_the_results": {"notes": ["By Löwdin's projections, B1's p orbital along the axis of Vzz holds 0.96 electrons, and the two across it 0.89 each on average; B2's p orbital along the axis of Vzz holds 0.92 electrons, and the two across it 0.89 each on average. These counts move charge from anions to cations, so they compare only between sites with like neighbours, and to about 0.03 electron. In our tests an imbalance of under 0.2 electron followed the gradient poorly.", "At Cr and Mn, a coarser mesh of k-points may change the gradient by up to a quarter, or by 0.04 × 10²¹ V/m² where it is small.", "Where the asymmetry is near 1, Vzz's sign and axis say little."]}, "run_times": {"this_property": ["r²SCAN single point with electric field gradients, 2 runs (16 atoms, spin-polarised): 2.0 min (648 k-points) and 4.3 min (1,344 k-points) on 16 vCPUs (AMD EPYC).", "r²SCAN single point (16 atoms, 1,728 k-points, spin-polarised): 5.8 min on 16 vCPUs (AMD EPYC).", "Together these used 3.2 vCPU-hours."]}}